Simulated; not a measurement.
{"formula": "MgCo2F6", "space_group": "R3", "property": "magnetic ground state among collinear orders", "method": {"name": "r²SCAN+U (U = 2.3 eV on Co)", "program": "dft", "known_error": "On oxides and halides with a U in our tests, it told rightly whether a magnet has a net moment or is an antiferromagnet in 158 of 184, missed measured ordered moments by 0.3 μB on average, and gave an order to 10 of 11 that really have none. Its competing phases and elements may have used any of our builds. Put on one zero, their energies agreed within 0.13 meV per atom in nine of ten, but about one magnetic run in fifty ended in another state."}, "notes": ["The moments are spins alone, and a site's is that within a sphere whose radius is about 0.4 of its atom's shortest bond.", "A label such as Co1 counts that element's sites, in the structure's order.", "In our tests on five chlorides and bromides, the gap in r²SCAN with a U was up to 1.5 eV too narrow. We have tested no fluoride, whose gap may be several eV too narrow."], "caution": "Some of these results are doubtful; see the notes after them.", "structure": {"cell": {"a": 5.224, "c": 13.947}, "sites": [["Mg", "3a", 0, 0, 0], ["Co", "3a", 0, 0, 0.3029], ["Co", "3a", 0, 0, 0.5052], ["F", "9b", 0.0275, 0.3444, 0.5808], ["F", "9b", 0.0648, 0.7131, 0.0706]], "relaxed_in": "r²SCAN+U (U = 2.3 eV on Co)", "starting_structure": "a calculated one from the Alexandria database"}, "values": {"magnetic_order": "antiferromagnetic", "kind_of_order_is_decided_in_this_method": true, "net_moment_μB_per_formula_unit": 0.0, "site_moments_μB": {"Co1": [2.62, -2.62], "Co2": [2.65, -2.65], "F2": [0.05, -0.05]}, "list_of_orders": [{"order": "the ground state's order (spins opposed in none of the Co1–Co2 pairs at 2.82 Å and all at 3.53 Å)", "energy_meV_per_magnetic_atom": -2.7}, {"order": "spins opposed in all of the Co1–Co2 pairs at 2.82 Å and all at 3.53 Å", "energy_meV_per_magnetic_atom": -2.1}, {"order": "spins opposed in none of the Co1–Co2 pairs at 2.82 Å and 2/3 at 3.53 Å", "energy_meV_per_magnetic_atom": -1.7}, {"order": "spins opposed in all of the Co1–Co2 pairs at 2.82 Å and 2/3 at 3.53 Å", "energy_meV_per_magnetic_atom": -1.2}, {"order": "parallel spins", "energy_meV_per_magnetic_atom": 0}]}, "ground_state": {"method": "r²SCAN+U", "program": "dft", "energy_above_hull_meV_per_atom": 90}, "notes_on_the_results": {"notes": ["By their coarse meshes of k-points, the list's energies can be several meV off.", "Spins are parallel out to 2.82 Å, and opposed in all of the Co1–Co2 pairs at 3.53 Å. The spins form (001) layers 1.8 to 2.8 Å apart, two up and two down.", "This is the lowest state found from ten collinear starts. The list's distances and energies, per Co, are from rougher runs with fewer k-points, on the structure relaxed from parallel spins. With the full k-points, and relaxed only where that promised a gain, this state lies 2.7 meV per Co below parallel spins. Relaxing this order promised next to no gain, so its structure is the one to which the parallel start relaxed. The list leaves out further states, from −1.2 up.", "The electrons with a U may settle in several states, and this is the lowest that a search found in this cell."]}}